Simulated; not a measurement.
{"formula": "ZrCu5", "space_group": "F-43m", "property": "optical response and colour of a metal", "method": {"name": "r²SCAN", "program": "dft", "known_error": "In our tests on 21 metals, its reflectance near 633 nm missed the measured one by 4 percentage points in the median, but by 19 to 28 in copper, TiN and AuAl₂, and in an earlier test by 38 in VN."}, "notes": ["The spectrum is that of independent particles, without local fields or spin–orbit coupling. The free electrons' damping isn't calculated, but taken as 0.1 eV. The transitions between bands are smeared by 0.1 eV, and their lifetimes, which would smooth peaks and dips, are left out.", "A reflectance is a flat surface's at normal incidence, and the colour is that of its mirror reflection in daylight. They and ε are means over polarisations. The film is free-standing and has that mean ε, and the sunlight is AM1.5G. The sphere is far smaller than the wavelength, and a value for a range is a mean over photon energy. The dip is the lowest clear local minimum from 390 to 750 nm, and its place is only rough.", "r²SCAN puts the filled d bands of Cu too high, so any transitions from them begin too low, in a true metal by some tenths of an eV.", "The lowest plasmon is taken as the first energy at which ε₁ rises through zero with an ε₂ under 2, or under 5 if that zero is sharp. The strongest peak of energy loss can lie far higher. Over 8 eV ε₁ often grazes zero, so the plasmon can be many eV wide, and another zero could have counted. Its energy hasn't been tested against measurement."], "structure": {"cell": {"a": 6.824}, "sites": [["Zr", "4a", 0, 0, 0], ["Cu", "4c", 0.25, 0.25, 0.25], ["Cu", "16e", 0.6241, 0.6241, 0.6241]], "relaxed_in": "r²SCAN", "starting_structure": "a calculated one from the Materials Project"}, "values": {"unscreened_plasma_energy_of_free_electrons_eV": 4.07, "lowest_plasmon_eV": 9.99, "interband_onset_eV": null, "reflectance_percent": {"450 nm": 56, "550 nm": 60, "633 nm": 61, "650 nm": 60}, "permittivity_at_633_nm": {"ε1": -4.0, "ε2": 26}, "dip_in_reflectance": {"wavelength_nm": 520, "reflectance_percent": 52}, "interband_ε2": {"0.5 eV": 54, "0.75 eV": 64, "1 eV": 42, "1.25 eV": 34, "1.5 eV": 36, "2 eV": 25, "3 eV": 11, "5 eV": 9.3}, "plasmonic_quality_−ε1/ε2_at_633_nm": 0.16, "colour_CIELAB": {"L*": 81, "a*": 3, "b*": 3, "C*": 4}, "sunlight_absorbed_by_an_opaque_piece_percent": 38, "daylight_through_a_10_nm_film_percent": 22, "absorption_of_a_small_sphere_in_water_um2_per_um3": {"400 to 700 nm": 16, "700 to 1350 nm": 4.2}, "mean_interband_ε2_from_800_to_2500_nm": 47}, "ground_state": {"method": "r²SCAN", "program": "dft", "energy_above_hull_meV_per_atom": 1, "magnetic_order": "none"}, "notes_on_the_results": {"notes": ["The mean ε₁ first rises through zero at 0.42 eV, but with an ε₂ of 55 that is too damped to count as a plasmon. The lowest zero that is sharp, or has little loss, is the plasmon at 9.99 eV.", "Up to 8 eV, the mean ε₂ of the transitions between bands has a local peak of 70 at 0.7 eV. It is already over 1 at 0.3 eV, the lowest energy that is looked at, so no onset is given. A clear window, in which it stays under 1 just above the plasmon, is looked for only where the plasmon lies under 5 eV.", "The absorption of a small sphere of it in water has no strong, clear peak between 0.5 and 5 eV, but rises to 58 μm² per μm³ by 5 eV. The sphere's plasmon needs ε₁ near −3.5 and a small ε₂."]}, "run_times": {"this_property": ["r²SCAN single point with independent-particle optics (6 atoms, 9×9×9 k-mesh, 31 empty bands): 2.4 min on 4 vCPUs (AMD EPYC)."]}}